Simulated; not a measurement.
{"formula": "SrCaHfSnO6", "space_group": "F-43m", "property": "band gap", "method": {"name": "HSE06, without phonons or spin–orbit coupling, but for the values that name the coupling", "program": "dft", "known_error": "In our tests on crystals other than halides to which it gave 4 to 6 eV, HSE06 missed 14 measured band gaps by 0.4 eV on average, nearly always too narrow, and 28 edges of absorption by as much, either way."}, "notes": ["The change that spin–orbit coupling makes to the gap is from HSE06 made self-consistent with it."], "structure": {"cell": {"a": 8.136}, "sites": [["Sr", "4a", 0, 0, 0], ["Ca", "4b", 0.5, 0.5, 0.5], ["Hf", "4c", 0.25, 0.25, 0.25], ["Sn", "4d", 0.75, 0.75, 0.75], ["O", "24g", 0.5012, 0.25, 0.25]], "relaxed_in": "r²SCAN", "starting_structure": "a calculated one from the Alexandria database"}, "values": {"band_gap_eV": 5.51, "gap_type": "direct", "valence_top_at": "Γ", "conduction_bottom_at": "Γ", "least_direct_gap_eV": 5.51, "band_gap_with_spin_orbit_eV": 5.51, "least_direct_gap_with_spin_orbit_eV": 5.51}, "ground_state": {"method": "r²SCAN", "program": "dft", "energy_above_hull_meV_per_atom": 96, "band_gap_eV": 4.67, "band_gap_with_spin_orbit_eV": 4.66, "magnetic_order": "none"}, "run_times": {"this_property": ["HSE06 single point, 2 runs (10 atoms): 7 s (3×3×3 k-mesh) and 11 s (4×4×4 k-mesh) on 16 vCPUs (AMD EPYC).", "HSE06+SOC single point (10 atoms, 3×3×3 k-mesh): 25 s on 16 vCPUs (AMD EPYC).", "Together these used 11 vCPU-minutes."]}}